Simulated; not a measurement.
{"material": "amorphous SiO₂/largely crystalline HfO₂ with an oxide layer of 75% Nd and 25% In", "family": "dipole layers between amorphous silica and largely crystalline hafnia", "design": {"dopant": "In", "codopant": "Nd", "share": 75}, "added_cations_1e14_per_cm2": {"In": 1.81, "Nd": 5.44}, "method": "Learned potentials made this structure. NEP89 quenched the two films, and PET-MAD relaxed them, and then, with every mass set to 25 u, melted the middle of the stack at 5000 K, held it at 3200 K for 4.5 ps, cooled it to 1400 K in 9 ps and then to 100 K, and relaxed it. r²SCAN in our DFT code at 500 eV (PAW, Γ point, dipole correction) then relaxed it for up to 12 steps, towards 0.12 eV/Å. Atoms tagged 0 stayed where the potentials put them, and those tagged 2 moved as one body. The undoped stacks' and crystalline oxides' values were calculated beforehand in our DFT code, with the same PAW files. A threshold shift is the vacuum step of a blank, which is the same stack with a layer of HfO₂, less this stack's. The learned potential is poor for open 4f shells, so it melted La in place of Nd, and only the DFT relaxation tells the two apart. There Nd is trivalent, with its 4f electrons held in the core, so their levels are left out of the gap.", "check_against_measurements": "This method missed its check: for six elements, differences between mean shifts were 0.32 V off, where 0.25 was allowed and predicting no change gives 0.44. That supports a large change's direction, and not its size. The other quantities are unchecked. No measured shift was compared for In. No measured shift was compared for Nd.", "limits": "There is no silicon channel, gate metal or fixed charge, and the layer was put at the interface by hand. The potentials have no explicit long-range electrostatics. PET-MAD's energies favour large dipoles more than r²SCAN's do, so it probably exaggerates differences between layers. The slab's free faces can set its gap. The melt's height is fixed by an assumed volume for each oxide, which the added thickness mostly repeats.", "note": "This is one small glass. Its step scatters from glass to glass by 0.6 to 1.2 V, depending on the layer, so only the mean of many is a prediction. A state's shares are as our DFT code divides it among the atoms, and another division would give other shares.", "caution": "Some of these results are doubtful; see the notes after them.", "zero_of_the_shifts": "The blank only adds HfO₂ to HfO₂, which should shift nothing, yet its vacuum step lies 0.26 ± 0.05 V from that of the stack with no layer, for an unknown cause. So the zero of these shifts is unsure by about that much, and those from the blank were mostly more negative than the measured ones.", "threshold_shift_of_all_cells_V": {"mean": -0.506, "standard_error": 0.07, "cells": 128, "mean_from_the_stack_with_no_layer": -0.242}, "r2SCAN": {"vacuum_step_hafnia_less_silica_eV": -1.037, "slab_gap_eV": 3.775, "highest_filled_state_shares": {"Si": 0.0, "O": 0.95, "Hf": 0.04, "In": 0.0, "Nd": 0.01}, "lowest_empty_state_shares": {"Si": 0.07, "O": 0.59, "Hf": 0.03, "In": 0.27, "Nd": 0.04}, "threshold_shift_V": -0.796, "largest_force_left_eV_per_angstrom": 0.425, "dopants": {"In": {"effective_coordination_number": 4.04, "oxygen_bond_angstrom": 2.061, "share_of_its_oxygens_on_Si": 0.75, "share_of_its_oxygens_on_Hf": 0.25}, "Nd": {"effective_coordination_number": 5.73, "oxygen_bond_angstrom": 2.412, "share_of_its_oxygens_on_Si": 0.37, "share_of_its_oxygens_on_Hf": 0.77}}, "Si_O_Si_bridges": 39, "oxygens_on_one_Si": 18, "O_O_bonds": 0}, "structure_from_the_learned_potentials": {"cell_angstrom": [10.5, 10.5, 30.0], "elements": "Si O O O O Si O Si O O O O O O O O Si O O O O Si Si O Si Si Si Si O O O O O O O O O Si O O O Si Si O O O Si O Si Si Si Si O O Si O O O O O O O Si Si O O Si Si O Si O O Hf O O O Hf O O Hf O Hf Hf Hf O O O Hf Hf Hf O O O O O O O O O O O Hf O Hf Hf O O O Hf Hf O Hf O Hf O O O O O Hf Hf O O O O O Hf O O O O Hf Hf O Hf O O O O O O O Hf Hf O In O Nd O O Nd In O O O Nd O Nd O O Nd O O Nd", "tags": "11111001100110100000000001110111011111111100100110011011011010110000000121211111112121121212121212212222112111111121222221222111221221112222122211111111111111111111", "positions_angstrom": [[2.631, 9.818, 11.208], [5.856, 1.822, 13.371], [8.284, 8.065, 13.248], [2.673, 8.208, 11.276], [3.986, 10.491, 10.663], [8.188, 0.898, 7.135], [1.486, 5.811, 5.486], [2.627, 1.383, 13.428], [7.724, 4.908, 11.971], [5.612, 6.841, 7.483], [10.018, 4.666, 8.746], [8.015, 3.14, 10.055], [10.137, 3.936, 11.294], [2.063, 1.444, 8.106], [8.747, 9.046, 10.72], [3.98, 1.221, 6.158], [5.26, 0.381, 6.729], [0.76, 6.857, 7.802], [5.217, 0.581, 8.329], [10.128, 4.132, 6.239], [8.543, 2.496, 7.462], [6.962, 6.324, 8.282], [1.515, 7.2, 6.396], [6.756, 0.891, 6.323], [4.861, 9.972, 9.437], [2.465, 6.544, 11.319], [9.434, 2.545, 10.697], [0.114, 2.823, 18.669], [9.312, 0.175, 6.161], [3.46, 2.53, 12.535], [5.846, 6.208, 15.897], [1.449, 6.381, 12.603], [3.102, 7.544, 6.609], [0.128, 8.941, 12.516], [3.437, 1.196, 14.784], [2.53, 10.368, 12.748], [6.257, 9.431, 10.06], [7.918, 9.11, 14.479], [1.443, 10.383, 10.334], [10.372, 1.767, 9.583], [6.578, 5.427, 9.619], [9.67, 4.535, 15.161], [1.259, 4.335, 6.2], [4.125, 8.691, 8.744], [1.745, 5.879, 10.003], [7.865, 5.227, 7.416], [2.407, 1.551, 6.476], [1.312, 3.069, 17.668], [9.351, 5.153, 12.063], [0.943, 5.465, 8.623], [9.067, 4.085, 7.495], [7.742, 9.161, 9.464], [10.136, 1.28, 18.588], [0.387, 9.993, 8.025], [9.335, 8.188, 11.969], [7.854, 8.361, 15.934], [1.448, 0.438, 5.78], [9.094, 1.572, 11.916], [4.995, 4.283, 13.791], [7.754, 7.709, 8.714], [9.026, 10.282, 14.756], [8.077, 10.421, 8.48], [6.961, 4.234, 10.671], [5.071, 3.049, 12.724], [0.643, 8.482, 5.843], [5.111, 9.277, 6.404], [0.287, 9.986, 6.402], [4.492, 8.036, 7.287], [2.027, 2.975, 5.742], [0.948, 0.635, 9.027], [1.867, 4.512, 7.703], [5.643, 3.507, 11.267], [8.399, 9.664, 22.975], [5.844, 3.239, 20.256], [4.518, 9.658, 24.461], [8.478, 9.611, 20.965], [5.285, 1.238, 20.509], [2.093, 6.925, 17.505], [6.977, 4.815, 18.036], [2.086, 4.917, 17.303], [6.081, 1.517, 16.361], [4.237, 4.486, 20.321], [0.564, 0.903, 24.072], [2.152, 7.757, 19.523], [7.284, 0.916, 22.692], [8.734, 5.964, 20.692], [6.888, 7.665, 18.946], [5.816, 0.91, 24.086], [5.34, 0.558, 14.88], [3.156, 6.149, 22.981], [2.89, 9.345, 20.794], [1.709, 9.651, 24.499], [4.274, 0.88, 18.921], [4.518, 6.152, 24.463], [3.446, 6.41, 20.791], [1.71, 6.148, 24.5], [4.149, 8.041, 18.667], [6.963, 6.164, 24.513], [1.713, 2.649, 24.499], [3.8, 4.478, 18.388], [4.568, 4.408, 22.498], [0.566, 7.901, 24.076], [4.564, 0.906, 22.5], [0.565, 4.401, 24.075], [8.71, 0.825, 20.019], [3.369, 7.458, 14.62], [4.521, 2.66, 24.454], [6.976, 1.228, 19.335], [3.082, 8.476, 16.569], [8.871, 7.978, 19.768], [0.775, 2.892, 20.201], [5.203, 7.759, 20.339], [2.026, 9.508, 18.009], [7.399, 4.432, 19.908], [9.811, 0.915, 22.488], [3.465, 2.599, 20.887], [9.816, 7.909, 22.492], [4.568, 7.9, 22.503], [9.768, 9.664, 24.446], [5.815, 4.411, 24.088], [8.401, 6.164, 22.981], [9.861, 4.994, 13.582], [7.286, 7.912, 22.695], [6.964, 2.662, 24.508], [6.961, 9.662, 24.505], [5.717, 9.69, 20.498], [10.479, 4.698, 20.56], [5.92, 5.758, 20.476], [2.037, 0.901, 22.684], [9.77, 6.159, 24.454], [8.539, 9.78, 18.544], [8.399, 2.665, 22.977], [3.154, 9.652, 22.982], [0.301, 8.526, 19.668], [7.524, 6.581, 17.05], [1.435, 9.063, 15.498], [9.813, 4.412, 22.492], [2.042, 7.899, 22.691], [7.286, 4.418, 22.697], [2.038, 4.4, 22.686], [8.489, 2.815, 20.854], [9.772, 2.66, 24.448], [5.817, 7.908, 24.09], [3.154, 2.652, 22.977], [9.292, 2.971, 15.205], [1.641, 8.227, 13.662], [9.546, 6.644, 11.459], [10.213, 9.227, 17.067], [0.67, 4.906, 15.707], [8.519, 5.433, 15.791], [2.138, 0.699, 19.68], [9.662, 1.522, 13.835], [3.26, 4.528, 15.807], [9.283, 7.201, 17.938], [6.429, 9.553, 14.063], [6.158, 9.94, 17.978], [9.538, 4.056, 18.814], [2.231, 4.509, 13.78], [1.257, 5.803, 19.678], [3.815, 5.908, 11.894], [5.35, 6.679, 13.75], [4.7, 9.545, 16.183], [1.197, 2.08, 13.623], [5.406, 3.88, 16.459]]}, "structure_after_r2SCAN": {"cell_angstrom": [10.5, 10.5, 30.0], "elements": "Si O O O O Si O Si O O O O O O O O Si O O O O Si Si O Si Si Si Si O O O O O O O O O Si O O O Si Si O O O Si O Si Si Si Si O O Si O O O O O O O Si Si O O Si Si O Si O O Hf O O O Hf O O Hf O Hf Hf Hf O O O Hf Hf Hf O O O O O O O O O O O Hf O Hf Hf O O O Hf Hf O Hf O Hf O O O O O Hf Hf O O O O O Hf O O O O Hf Hf O Hf O O O O O O O Hf Hf O In O Nd O O Nd In O O O Nd O Nd O O Nd O O Nd", "tags": "11111001100110100000000001110111011111111100100110011011011010110000000121211111112121121212121212212222112111111121222221222111221221112222122211111111111111111111", "positions_angstrom": [[2.628, 9.772, 11.211], [5.679, 1.518, 13.252], [8.266, 7.962, 13.165], [2.703, 8.153, 11.266], [3.976, 10.462, 10.664], [8.188, 0.898, 7.135], [1.486, 5.811, 5.486], [2.59, 1.338, 13.438], [7.65, 4.875, 11.882], [5.612, 6.841, 7.483], [10.018, 4.666, 8.746], [7.98, 3.108, 9.994], [10.09, 3.892, 11.266], [2.063, 1.444, 8.106], [8.744, 9.05, 10.696], [3.98, 1.221, 6.158], [5.26, 0.381, 6.729], [0.76, 6.857, 7.802], [5.217, 0.581, 8.329], [10.128, 4.132, 6.239], [8.543, 2.496, 7.462], [6.962, 6.324, 8.282], [1.515, 7.2, 6.396], [6.756, 0.891, 6.323], [4.861, 9.972, 9.437], [2.421, 6.505, 11.325], [9.382, 2.502, 10.663], [-0.04, 2.763, 18.507], [9.312, 0.175, 6.161], [3.406, 2.549, 12.597], [5.686, 6.078, 15.934], [1.325, 6.362, 12.526], [3.102, 7.544, 6.609], [0.109, 8.906, 12.444], [3.338, 1.13, 14.82], [2.539, 10.317, 12.75], [6.251, 9.416, 10.053], [7.814, 8.903, 14.438], [1.457, 10.36, 10.318], [10.366, 1.757, 9.565], [6.52, 5.377, 9.568], [9.511, 4.407, 15.019], [1.259, 4.335, 6.2], [4.125, 8.691, 8.744], [1.753, 5.853, 9.985], [7.865, 5.227, 7.416], [2.407, 1.551, 6.476], [1.057, 2.915, 17.374], [9.262, 5.134, 11.963], [0.943, 5.465, 8.623], [9.067, 4.085, 7.495], [7.735, 9.164, 9.459], [10.043, 1.199, 18.613], [0.387, 9.993, 8.025], [9.316, 8.137, 11.907], [7.845, 8.103, 15.858], [1.448, 0.438, 5.78], [9.012, 1.509, 11.846], [5.304, 4.075, 13.796], [7.754, 7.709, 8.714], [8.876, 10.123, 14.719], [8.077, 10.421, 8.48], [6.888, 4.166, 10.617], [5.085, 2.892, 12.715], [0.643, 8.482, 5.843], [5.111, 9.277, 6.404], [0.287, 9.986, 6.402], [4.492, 8.036, 7.287], [2.027, 2.975, 5.742], [0.948, 0.635, 9.027], [1.867, 4.512, 7.703], [5.61, 3.384, 11.235], [8.005, 9.392, 22.793], [5.525, 2.959, 20.153], [4.124, 9.385, 24.279], [8.114, 9.319, 20.784], [4.961, 0.958, 20.369], [1.902, 6.561, 17.557], [6.779, 4.547, 17.902], [2.019, 4.651, 16.953], [5.966, 1.331, 16.258], [3.912, 4.189, 20.12], [0.171, 0.63, 23.89], [1.781, 7.694, 19.477], [6.89, 0.643, 22.51], [8.289, 5.683, 20.597], [6.754, 7.45, 18.892], [5.422, 0.638, 23.903], [5.19, 0.324, 14.854], [2.762, 5.876, 22.799], [2.572, 9.174, 20.663], [1.316, 9.378, 24.317], [3.984, 0.584, 18.767], [4.125, 5.879, 24.28], [3.011, 6.078, 20.548], [1.317, 5.875, 24.317], [3.948, 7.809, 18.537], [6.57, 5.891, 24.331], [1.32, 2.376, 24.316], [3.623, 4.115, 18.131], [4.175, 4.135, 22.315], [0.173, 7.628, 23.894], [4.171, 0.633, 22.318], [0.172, 4.128, 23.893], [8.475, 0.528, 19.834], [3.252, 7.317, 14.607], [4.128, 2.387, 24.272], [6.684, 0.957, 19.285], [2.951, 8.196, 16.579], [8.863, 7.683, 19.782], [0.778, 3.042, 19.929], [4.957, 7.466, 20.19], [1.819, 9.235, 17.932], [7.086, 4.127, 19.785], [9.418, 0.642, 22.306], [3.148, 2.289, 20.708], [9.422, 7.636, 22.31], [4.175, 7.627, 22.321], [9.375, 9.391, 24.264], [5.421, 4.138, 23.905], [8.008, 5.891, 22.798], [9.743, 5.001, 13.488], [6.893, 7.639, 22.513], [6.571, 2.389, 24.325], [6.567, 9.389, 24.322], [5.402, 9.401, 20.369], [10.146, 4.595, 20.477], [5.559, 5.458, 20.279], [1.644, 0.628, 22.502], [9.376, 5.886, 24.272], [8.288, 9.686, 18.326], [8.006, 2.392, 22.794], [2.761, 9.379, 22.8], [0.023, 8.83, 19.535], [7.385, 6.378, 17.036], [1.284, 8.839, 15.516], [9.419, 4.14, 22.309], [1.648, 7.626, 22.509], [6.892, 4.144, 22.514], [1.644, 4.127, 22.504], [8.238, 2.565, 20.67], [9.378, 2.388, 24.266], [5.424, 7.635, 23.908], [2.76, 2.379, 22.795], [9.159, 2.848, 14.988], [1.539, 8.137, 13.669], [9.49, 6.607, 11.335], [9.982, 9.021, 16.994], [0.543, 4.761, 15.498], [8.381, 5.241, 15.748], [1.839, 0.52, 19.49], [9.594, 1.3, 13.754], [3.172, 4.383, 15.417], [9.183, 7.024, 17.914], [6.273, 9.234, 14.084], [5.943, 9.684, 17.974], [9.328, 3.938, 18.674], [1.88, 4.362, 13.529], [0.304, 6.367, 20.134], [3.68, 5.743, 11.967], [5.183, 6.46, 13.788], [4.49, 9.373, 16.167], [1.114, 1.978, 13.524], [5.297, 3.682, 16.296]]}, "notes_on_the_results": {"known_limit": "Where our DFT code holds a lanthanide's 4f shell in the core, it uses pslibrary's PAW files with an added f projector. That projector was set by agreement with VASP, so a repeat in VASP isn't wholly independent. "}, "run_times": ["melt and quench of 2 cells with the learned potential PET-MAD, 64 runs (164 atoms): 2,383 to 6,488 s each on 4 vCPUs (AMD EPYC, Intel Xeon).", "r²SCAN relaxation in our DFT code, 128 runs (164 atoms): 178 to 1,226 s each on 16 vCPUs (AMD EPYC, Intel Xeon).", "HSE06 single point in our DFT code, 4 runs (164 atoms): 500 to 1,017 s each on 16 vCPUs (AMD EPYC, Intel Xeon)."]}